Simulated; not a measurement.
{"formula": "Ti4AlC2", "space_group": "Cmcm", "property": "orbital make-up of the electronic states", "method": {"name": "r²SCAN, with Löwdin's projections of the states", "program": "our DFT code", "known_error": "In our tests on 61 crystals, our DFT code and VASP agreed within 0.05 eV on a centre and 1 point on a share nine times in ten, but another choice of orbitals often changes a share by 10 to 60% of itself, and typically moves a centre by 0.1 eV, or by 0.3 for an early metal's d and 0.7 for a metal's p."}, "notes": ["Our DFT code projects the states on free atoms' orbitals, made orthogonal by Löwdin's method, and our own script averages over energy, so counts and shares are approximate.", "A shell's centre is the mean energy of the middle 80% of its filled states, over all its element's atoms, and its marks are the means around their 10% and 90% points. Its count includes its share of the bonds, so a formally empty shell has one too.", "Energies are from the Fermi level, and states are counted down to −17 eV. A shell may have gaps between its marks, so its centre is a mean and needn't be a level. Weight in a distant band can pull a mark far out, and the centre too.", "Densities of states are of both spins, and are converged to about 5%, except beside narrow peaks and in dips. Those at the Fermi level are averaged over about 0.1 eV, so beside a steep edge they take in its tail.", "The rest of the states lies in shells that aren't named, such as most elements' outer s, or in no orbital, as between the atoms. Most metals' empty p shells aren't projected on, so their neighbours' counts and shares take in part of that weight."], "caution": "The crystal's structure or ground state is in some doubt; see the notes after the results.", "values": {"filled_shells": {"Ti 3d": {"electrons_per_atom": 2.8, "centre_eV": -2.05, "lower_mark_eV": -5.8, "upper_mark_eV": -0.4}, "Al 3p": {"electrons_per_atom": 2.5, "centre_eV": -2.14, "lower_mark_eV": -5.1, "upper_mark_eV": -0.9}, "C 2p": {"electrons_per_atom": 3.4, "centre_eV": -3.17, "lower_mark_eV": -4.6, "upper_mark_eV": -1.9}}, "states_at_the_fermi_level_per_eV_per_atom": 0.44, "mean_states_per_eV_per_atom_in_ranges_from_the_fermi_level": {"−1.5 to 0 eV": 0.67, "−0.3 to 0 eV": 0.44, "0 to 0.3 eV": 0.47, "0 to 1.5 eV": 0.54}, "shares_at_the_fermi_level_percent": {"Ti 3d": 87, "C 2p": 4, "Al 3p": 4, "the rest": 4}, "states_at_the_fermi_level_per_eV_per_atom_of_its_element": {"Ti 3d": 0.68, "Al 3p": 0.13, "C 2p": 0.069}}, "structure": {"cell": {"a": 3.155, "b": 10.538, "c": 11.121}, "sites": [["Ti", "4a", 0, 0, 0], ["Ti", "4c", 0, 0.4117, 0.25], ["Ti", "8f", 0, 0.2581, 0.6024], ["Al", "4c", 0, 0.1104, 0.25], ["C", "8f", 0, 0.3651, 0.0591]], "relaxed_in": "r²SCAN", "starting_structure": "a calculated one from the Alexandria database"}, "ground_state": {"method": "r²SCAN", "program": "our DFT code", "energy_above_hull_meV_per_atom": 75, "magnetic_order": "antiferromagnetic"}, "notes_on_the_results": {"notes": ["Within 1.5 eV of the Fermi level the density of states, per eV and atom and averaged over about 0.1 eV, is highest (1.10) at −1.20 eV. It stays above half of that from −1.48 to −0.88 eV. Within 1.5 eV of the Fermi level it is lowest (0.35) at +0.50 eV.", "The remaining notes are on the crystal's structure and ground state.", "Only some starts reach its moments, and DFT often gives such a metal moments that the real one lacks, so this one's may not be real."]}, "run_times": {"this_property": ["Our DFT code, r²SCAN single point with density of states (28 atoms, 168 k-points, 858-point k-mesh for the density of states, spin-polarised): 8.3 min on 16 vCPUs (AMD EPYC)."]}}